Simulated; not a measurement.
{"formula": "V4Ni2P3", "space_group": "Amm2", "property": "magnetic ground state among collinear orders", "method": {"name": "r²SCAN", "program": "dft", "known_error": "On metals of V to Ni other than oxides and halides in our tests, it told rightly whether a magnet has a net moment or is an antiferromagnet in 82 of 96, made strong magnets' net moments 14% too large on average, and gave moments to 13 of 22 that have no magnetic order. Its competing phases and elements may have used any of our builds. Put on one zero, their energies agreed within 0.13 meV per atom in nine of ten, but about one magnetic run in fifty ended in another state."}, "notes": ["The moments are spins alone, and a site's is that within a sphere whose radius is about 0.4 of its atom's shortest bond.", "A label such as V1 counts that element's sites, in the structure's order.", "Plain r²SCAN's moments in the antiferromagnetic metals that we tested were about right where the measured ones are large, but 1 to 2 μB too high where those are about 2 μB or less. Plain r²SCAN also gives moments, small or large, to many metals that have no magnetic order."], "caution": "Some of these results are doubtful; see the notes after them.", "values": {"magnetic_order": "antiferromagnetic", "kind_of_order_is_decided_in_this_method": true, "net_moment_μB_per_formula_unit": 0.0, "site_moments_μB": {"V1": [0.86, -0.86], "V3": [1.05, -1.05]}, "list_of_orders": [{"order": "the ground state's order (spins opposed in all of the V3–V3 pairs at 3.21 Å and all of the V1–V3 pairs at 3.26 Å)", "energy_meV_per_magnetic_atom": -30}, {"order": "spins opposed in all of the V2–V3 pairs at 2.69 Å and all of the V3–V3 pairs at 3.21 Å (0.2 to 0.5 μB on only 3/4 of the V)", "energy_meV_per_magnetic_atom": -0.9}, {"order": "spins opposed in all of the V3–V3 pairs at 3.21 Å (0.6 μB on only half of the V)", "energy_meV_per_magnetic_atom": -0.8}, {"order": "parallel spins (0.2 μB on only 3/4 of the V)", "energy_meV_per_magnetic_atom": 0}]}, "structure": {"cell": {"a": 3.389, "b": 10.503, "c": 6.044}, "sites": [["V", "2a", 0, 0, 0], ["V", "2b", 0.5, 0, 0.3338], ["V", "4d", 0, 0.1984, 0.377], ["Ni", "4e", 0.5, 0.1305, 0.7073], ["P", "2a", 0, 0, 0.6036], ["P", "4e", 0.5, 0.1693, 0.0724]], "relaxed_in": "r²SCAN", "starting_structure": "a calculated one, made by putting other elements into a structure from the Materials Project or the Crystallography Open Database and relaxing it with the learned potential PET-OMat"}, "ground_state": {"method": "r²SCAN", "program": "dft", "energy_above_hull_meV_per_atom": 12}, "notes_on_the_results": {"notes": ["By their coarse meshes of k-points, the list's energies can be several meV off.", "Spins are parallel out to 3.09 Å, and opposed in all of the V3–V3 pairs at 3.21 Å and in all of the V1–V3 pairs at 3.25 Å.", "This is the lowest state found from 11 collinear starts. The list's distances and energies, per magnetic atom, are from rougher runs with fewer k-points, on the structure relaxed from parallel spins. With the two compared states relaxed and with the full k-points, this state lies 34 meV per magnetic atom below parallel spins. The list leaves out the state without moments, which lies at +2.0. The atoms that count as magnetic here are 3/4 of the V."]}}